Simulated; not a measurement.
{"material": "amorphous SiO₂/largely crystalline HfO₂ with an oxide layer of 75% Ga and 25% Ti", "family": "dipole layers between amorphous silica and largely crystalline hafnia", "design": {"dopant": "Ga", "codopant": "Ti", "share": 25}, "added_cations_1e14_per_cm2": {"Ga": 5.44, "Ti": 1.81}, "method": "Learned potentials made this structure. NEP89 quenched the two films, and PET-MAD relaxed them, and then, with every mass set to 25 u, melted the middle of the stack at 5000 K, held it at 3200 K for 4.5 ps, cooled it to 1400 K in 9 ps and then to 100 K, and relaxed it. r²SCAN at 500 eV (PAW, Γ point, dipole correction) then relaxed it for up to 12 steps, towards 0.12 eV/Å. Atoms tagged 0 stayed where the potentials put them, and those tagged 2 moved as one body. The undoped stacks' and crystalline oxides' values were calculated beforehand in the DFT code, with the same PAW files. A threshold shift is the vacuum step of a blank, which is the same stack with a layer of HfO₂, less this stack's.", "check_against_measurements": "This method missed its check: for six elements, differences between mean shifts were 0.32 V off, where 0.25 was allowed and predicting no change gives 0.44. That supports a large change's direction, and not its size. The other quantities are unchecked. No measured shift was compared for Ga. Measured with Ti alone, in other stacks: about +0.25 V for 1 nm of its oxide (Maeng et al., Applied Physics Letters 96, 082905, 2010).", "limits": "There is no silicon channel, gate metal or fixed charge, and the layer was put at the interface by hand. The potentials have no explicit long-range electrostatics. PET-MAD's energies favour large dipoles more than r²SCAN's do, so it probably exaggerates differences between layers. The slab's free faces can set its gap. The melt's height is fixed by an assumed volume for each oxide, which the added thickness mostly repeats.", "note": "This is one small glass. Its step scatters from glass to glass by 0.6 to 1.2 V, depending on the layer, so only the mean of many is a prediction. A state's shares are as the DFT code divides it among the atoms, and another division would give other shares.", "zero_of_the_shifts": "The blank only adds HfO₂ to HfO₂, which should shift nothing, yet its vacuum step lies 0.26 ± 0.05 V from that of the stack with no layer, for an unknown cause. So the zero of these shifts is unsure by about that much, and those from the blank were mostly more negative than the measured ones.", "threshold_shift_of_all_cells_V": {"mean": 0.077, "standard_error": 0.066, "cells": 128, "mean_from_the_stack_with_no_layer": 0.342}, "r2SCAN": {"vacuum_step_hafnia_less_silica_eV": -3.186, "slab_gap_eV": 2.267, "highest_filled_state_shares": {"O": 0.96, "Si": 0.04, "Hf": 0.0, "Ga": 0.0, "Ti": 0.0}, "lowest_empty_state_shares": {"O": 0.21, "Si": 0.01, "Hf": 0.04, "Ga": 0.02, "Ti": 0.72}, "threshold_shift_V": 1.542, "largest_force_left_eV_per_angstrom": 0.059, "dopants": {"Ga": {"effective_coordination_number": 4.0, "oxygen_bond_angstrom": 1.865, "share_of_its_oxygens_on_Si": 0.43, "share_of_its_oxygens_on_Hf": 0.48}, "Ti": {"effective_coordination_number": 4.82, "oxygen_bond_angstrom": 1.921, "share_of_its_oxygens_on_Si": 0.4, "share_of_its_oxygens_on_Hf": 0.5}}, "Si_O_Si_bridges": 40, "oxygens_on_one_Si": 16, "O_O_bonds": 0}, "structure_from_the_learned_potentials": {"cell_angstrom": [10.5, 10.5, 29.0], "elements": "O Si Si O O Si Si O O Si O O Si O O O O O Si O O O O O O O O O Si O O Si O O O Si Si O O O Si O O O Si O O Si O O Si Si Si O Si O O O O Si O O Si Si Si O Si Si O O O O O O Hf O Hf Hf O O O O Hf Hf O Hf O O O O O O Hf Hf O O Hf Hf O O Hf O O Hf Hf O O O O Hf Hf O O Hf O O Hf O O O O O Hf O O Hf O Hf O Hf O O O O Hf O O O Hf O O O O Hf Ga O O Ga O O Ti Ga O O Ga Ga O Ga O O O O O Ti O", "tags": "011101000001011010001111010101010000000011110111101000111001010111011001112211222121221112221211221122122221111211211122121212111222221211221121111111111111111111111", "positions_angstrom": [[0.079, 10.281, 7.833], [6.01, 5.354, 12.742], [4.111, 7.336, 13.825], [1.211, 3.802, 10.041], [1.404, 2.57, 7.629], [6.988, 3.553, 9.19], [5.028, 10.358, 7.197], [2.867, 2.865, 5.519], [10.083, 4.404, 7.853], [9.795, 4.608, 6.241], [2.537, 8.238, 8.602], [6.784, 5.143, 9.061], [1.362, 2.436, 6.008], [5.248, 8.537, 13.899], [5.916, 3.745, 12.574], [9.0, 10.304, 5.674], [8.467, 3.312, 9.823], [5.268, 10.115, 8.776], [1.043, 3.939, 8.429], [8.203, 4.44, 5.89], [8.139, 9.416, 9.329], [9.095, 7.238, 15.605], [10.481, 4.624, 15.127], [0.411, 9.134, 10.146], [4.459, 1.349, 6.894], [7.74, 1.867, 11.856], [0.972, 0.906, 5.617], [6.135, 7.649, 9.176], [0.024, 10.211, 6.196], [1.401, 4.55, 12.85], [4.045, 9.175, 6.664], [2.452, 1.68, 13.428], [6.815, 3.069, 7.673], [0.403, 8.743, 5.674], [2.076, 5.134, 8.034], [9.358, 0.05, 8.885], [3.682, 5.298, 8.256], [0.218, 3.483, 5.481], [10.279, 6.094, 5.792], [7.656, 1.917, 5.554], [5.842, 6.204, 9.825], [1.141, 7.669, 16.054], [7.171, 5.803, 13.728], [2.328, 2.38, 11.979], [0.621, 7.326, 6.414], [4.299, 5.588, 9.736], [2.111, 0.128, 13.237], [6.164, 2.353, 11.756], [6.222, 9.256, 11.138], [2.228, 7.192, 6.204], [7.718, 0.802, 14.922], [4.264, 2.882, 6.365], [7.805, 0.562, 6.419], [8.265, 0.832, 7.964], [9.004, 2.25, 10.922], [5.948, 2.758, 10.173], [4.551, 5.912, 13.263], [6.435, 10.212, 6.415], [4.238, 3.925, 7.622], [1.323, 4.091, 14.421], [4.31, 6.599, 7.503], [1.21, 6.874, 10.566], [3.308, 7.849, 7.213], [1.149, 3.457, 11.618], [1.091, 7.902, 9.275], [9.699, 1.014, 10.138], [7.058, 3.302, 6.102], [6.498, 9.194, 9.575], [0.58, 10.236, 15.57], [5.545, 3.432, 5.486], [0.199, 7.421, 7.999], [6.265, 6.157, 11.372], [9.709, 7.26, 19.952], [1.158, 2.387, 14.345], [4.138, 3.76, 21.993], [0.256, 3.762, 23.468], [5.331, 9.13, 19.216], [2.762, 7.004, 17.217], [5.553, 5.514, 21.51], [3.024, 5.509, 21.705], [2.698, 0.258, 23.516], [3.817, 7.17, 15.455], [6.801, 2.009, 23.094], [0.515, 5.52, 19.378], [8.275, 5.51, 21.706], [6.802, 9.008, 23.094], [3.532, 9.885, 15.461], [1.19, 2.355, 17.21], [3.984, 5.4, 17.82], [7.947, 7.258, 23.518], [5.507, 3.762, 23.466], [5.55, 2.012, 21.508], [2.676, 3.764, 17.42], [1.553, 9.007, 23.095], [7.308, 8.721, 18.838], [9.605, 3.88, 19.741], [1.552, 5.508, 23.096], [4.139, 7.26, 21.995], [7.233, 5.865, 18.861], [6.405, 1.555, 15.469], [1.552, 2.009, 23.094], [0.256, 0.262, 23.467], [4.11, 2.222, 17.558], [9.389, 3.76, 21.994], [9.388, 7.261, 21.994], [0.256, 7.264, 23.47], [0.302, 2.013, 21.51], [6.478, 3.476, 18.805], [9.51, 0.234, 19.824], [4.56, 1.074, 15.933], [5.349, 5.401, 19.363], [3.025, 9.008, 21.706], [1.633, 3.721, 19.311], [8.192, 4.096, 18.077], [7.948, 0.258, 23.516], [1.433, 0.304, 19.116], [8.22, 0.015, 18.279], [4.257, 3.754, 19.94], [2.697, 7.256, 23.518], [3.024, 2.011, 21.705], [4.71, 7.264, 19.897], [8.274, 9.01, 21.706], [10.336, 1.557, 15.88], [2.698, 3.759, 23.519], [9.231, 1.996, 17.782], [9.388, 0.26, 21.992], [4.246, 0.212, 19.854], [5.186, 2.005, 19.382], [6.705, 0.712, 19.247], [4.137, 0.26, 21.993], [5.506, 0.264, 23.466], [0.303, 5.514, 21.511], [8.274, 2.011, 21.704], [5.506, 7.263, 23.469], [0.578, 9.075, 19.45], [0.302, 9.013, 21.51], [2.564, 4.287, 15.448], [1.683, 7.416, 19.04], [6.803, 5.508, 23.095], [5.553, 9.013, 21.511], [4.116, 8.362, 17.739], [6.445, 7.454, 16.286], [7.948, 3.758, 23.518], [0.41, 2.036, 19.209], [10.481, 6.093, 16.184], [9.568, 5.835, 17.888], [2.752, 7.945, 13.216], [7.496, 6.218, 15.406], [5.308, 1.135, 12.365], [5.688, 10.091, 17.071], [1.866, 9.223, 14.315], [0.714, 8.179, 11.745], [9.72, 8.874, 17.892], [10.157, 2.887, 11.863], [9.909, 8.842, 15.982], [6.022, 9.961, 12.728], [0.322, 8.632, 13.416], [8.419, 7.27, 18.606], [3.676, 1.957, 14.409], [7.758, 4.663, 16.326], [1.409, 5.424, 17.466], [8.876, 1.894, 14.628], [8.56, 10.464, 16.191], [5.133, 8.618, 16.045], [7.407, 10.144, 13.889]]}, "structure_after_r2SCAN": {"cell_angstrom": [10.5, 10.5, 29.0], "elements": "O Si Si O O Si Si O O Si O O Si O O O O O Si O O O O O O O O O Si O O Si O O O Si Si O O O Si O O O Si O O Si O O Si Si Si O Si O O O O Si O O Si Si Si O Si Si O O O O O O Hf O Hf Hf O O O O Hf Hf O Hf O O O O O O Hf Hf O O Hf Hf O O Hf O O Hf Hf O O O O Hf Hf O O Hf O O Hf O O O O O Hf O O Hf O Hf O Hf O O O O Hf O O O Hf O O O O Hf Ga O O Ga O O Ti Ga O O Ga Ga O Ga O O O O O Ti O", "tags": "011101000001011010001111010101010000000011110111101000111001010111011001112211222121221112221211221122122221111211211122121212111222221211221121111111111111111111111", "positions_angstrom": [[0.079, 10.281, 7.833], [5.949, 5.447, 12.68], [4.065, 7.458, 13.77], [1.146, 3.877, 10.032], [1.404, 2.57, 7.629], [6.973, 3.614, 9.16], [5.028, 10.358, 7.197], [2.867, 2.865, 5.519], [10.083, 4.404, 7.853], [9.795, 4.608, 6.241], [2.537, 8.238, 8.602], [6.772, 5.197, 8.977], [1.362, 2.436, 6.008], [5.212, 8.651, 13.866], [5.867, 3.83, 12.592], [9.0, 10.304, 5.674], [8.438, 3.373, 9.814], [5.268, 10.115, 8.776], [1.043, 3.939, 8.429], [8.203, 4.44, 5.89], [8.13, 9.431, 9.35], [9.033, 7.416, 15.437], [10.384, 4.766, 15.067], [0.323, 9.209, 10.066], [4.459, 1.349, 6.894], [7.679, 1.938, 11.83], [0.972, 0.906, 5.617], [6.125, 7.681, 9.136], [0.024, 10.211, 6.196], [1.311, 4.686, 12.793], [4.045, 9.175, 6.664], [2.364, 1.816, 13.366], [6.815, 3.069, 7.673], [0.403, 8.743, 5.674], [2.076, 5.134, 8.034], [9.358, 0.05, 8.885], [3.682, 5.298, 8.256], [0.218, 3.483, 5.481], [10.279, 6.094, 5.792], [7.656, 1.917, 5.554], [5.828, 6.235, 9.759], [1.072, 7.868, 15.929], [7.088, 5.973, 13.655], [2.273, 2.518, 11.932], [0.621, 7.326, 6.414], [4.292, 5.599, 9.735], [2.022, 0.27, 13.184], [6.114, 2.461, 11.731], [6.186, 9.253, 11.122], [2.228, 7.192, 6.204], [7.641, 0.988, 14.772], [4.264, 2.882, 6.365], [7.805, 0.562, 6.419], [8.265, 0.832, 7.964], [8.96, 2.299, 10.898], [5.907, 2.88, 10.163], [4.489, 6.046, 13.172], [6.435, 10.212, 6.415], [4.238, 3.925, 7.622], [1.227, 4.242, 14.355], [4.31, 6.599, 7.503], [1.161, 6.985, 10.598], [3.308, 7.849, 7.213], [1.065, 3.565, 11.59], [1.073, 7.951, 9.252], [9.653, 1.055, 10.137], [7.058, 3.302, 6.102], [6.491, 9.212, 9.555], [0.493, 10.428, 15.495], [5.545, 3.432, 5.486], [0.199, 7.421, 7.999], [6.273, 6.177, 11.298], [9.514, 7.485, 19.819], [1.077, 2.538, 14.283], [3.946, 3.994, 21.862], [0.064, 3.997, 23.336], [5.184, 9.362, 19.117], [2.663, 7.221, 17.13], [5.361, 5.749, 21.379], [2.831, 5.744, 21.574], [2.505, 0.492, 23.384], [3.793, 7.294, 15.406], [6.609, 2.243, 22.962], [0.347, 5.757, 19.249], [8.083, 5.744, 21.574], [6.61, 9.242, 22.962], [3.48, 10.039, 15.372], [1.034, 2.58, 17.128], [3.848, 5.613, 17.715], [7.755, 7.492, 23.386], [5.314, 3.997, 23.334], [5.358, 2.247, 21.376], [2.545, 3.959, 17.352], [1.36, 9.241, 22.964], [7.157, 8.934, 18.778], [9.422, 4.108, 19.629], [1.36, 5.743, 22.964], [3.947, 7.494, 21.863], [7.091, 6.069, 18.759], [6.312, 1.702, 15.331], [1.36, 2.243, 22.962], [0.064, 0.496, 23.335], [3.971, 2.403, 17.435], [9.197, 3.994, 21.862], [9.196, 7.495, 21.862], [0.063, 7.498, 23.338], [0.109, 2.248, 21.378], [6.304, 3.703, 18.68], [9.302, 0.44, 19.691], [4.472, 1.245, 15.826], [5.203, 5.623, 19.238], [2.832, 9.243, 21.574], [1.445, 3.949, 19.219], [8.032, 4.284, 17.958], [7.755, 0.492, 23.385], [1.231, 0.526, 19.0], [8.022, 0.216, 18.121], [4.076, 3.982, 19.804], [2.505, 7.49, 23.386], [2.832, 2.245, 21.573], [4.535, 7.485, 19.778], [8.082, 9.244, 21.574], [10.227, 1.748, 15.77], [2.506, 3.993, 23.388], [9.062, 2.215, 17.661], [9.196, 0.494, 21.861], [4.071, 0.442, 19.731], [5.02, 2.232, 19.252], [6.526, 0.929, 19.115], [3.945, 0.494, 21.861], [5.313, 0.498, 23.335], [0.111, 5.748, 21.38], [8.082, 2.245, 21.572], [5.313, 7.497, 23.337], [0.371, 9.3, 19.315], [0.11, 9.247, 21.378], [2.458, 4.456, 15.388], [1.505, 7.655, 18.928], [6.61, 5.743, 22.964], [5.36, 9.247, 21.379], [4.014, 8.584, 17.627], [6.437, 7.648, 16.28], [7.756, 3.993, 23.386], [0.22, 2.267, 19.088], [10.4, 6.282, 16.061], [9.425, 6.043, 17.746], [2.697, 8.089, 13.208], [7.42, 6.412, 15.311], [5.244, 1.234, 12.321], [5.642, 10.261, 16.96], [1.785, 9.351, 14.252], [0.544, 8.31, 11.678], [9.538, 9.066, 17.741], [10.097, 2.952, 11.857], [9.795, 9.039, 15.829], [5.981, 10.074, 12.64], [0.234, 8.78, 13.365], [8.244, 7.482, 18.436], [3.582, 2.131, 14.339], [7.62, 4.843, 16.211], [1.286, 5.644, 17.365], [8.784, 2.1, 14.514], [8.472, 10.665, 16.052], [5.09, 8.778, 15.95], [7.377, 10.279, 13.785]]}, "run_times": ["melt and quench of 2 cells with the learned potential PET-MAD, 64 runs (165 atoms): 2,139 to 5,651 s each on 4 vCPUs (AMD EPYC, Intel Xeon).", "r²SCAN relaxation, 128 runs (165 atoms): 107 to 778 s each on 16 vCPUs (AMD EPYC, Intel Xeon).", "HSE06 single point, 4 runs (165 atoms): 545 to 797 s each on 16 vCPUs (AMD EPYC)."]}